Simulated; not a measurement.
{"formula": "C13H14BrNO2S2", "space_group": "P-1", "property": "effective masses", "method": {"name": "r²SCAN+rVV10 without spin–orbit coupling or phonons, as the bare bands' conductivity masses, averaged over each edge's carriers at 300 K", "program": "The DFT code and BoltzTraP2 26.3.1"}, "notes": ["A carrier's mass is the harmonic mean over directions.", "The distance to the next band is the least at one k-point, among the states within 0.1 eV of the edge.", "A density-of-states mass gives the effective density of states at 300 K, and can lie under the conductivity mass where a band isn't parabolic.", "Coordinates of k are in the reciprocal axes of the conventional cell.", "The remaining notes are on the crystal's structure and ground state.", "In a crystal of molecules, the gap in r²SCAN+rVV10 was typically 35 to 45% narrower than by G₀W₀ in our tests."], "structure": {"cell": {"a": 8.547, "b": 9.042, "c": 10.802, "alpha": 72.55, "beta": 79.94, "gamma": 61.67}, "sites": [["C", "2i", 0.0138, 0.2255, 0.2546], ["C", "2i", 0.0391, 0.7734, 0.5143], ["C", "2i", 0.067, 0.0878, 0.197], ["C", "2i", 0.0806, 0.345, 0.1992], ["C", "2i", 0.1067, 0.7656, 0.6281], ["C", "2i", 0.1784, 0.0725, 0.0874], ["C", "2i", 0.1757, 0.8123, 0.0898], ["C", "2i", 0.1905, 0.3342, 0.0872], ["C", "2i", 0.2402, 0.1988, 0.0301], ["C", "2i", 0.2685, 0.7664, 0.6207], ["C", "2i", 0.4033, 0.3069, 0.8621], ["C", "2i", 0.395, 0.3348, 0.5032], ["C", "2i", 0.4272, 0.9084, 0.7239], ["H", "2i", 0.0189, 0.9921, 0.2421], ["H", "2i", 0.0309, 0.8678, 0.098], ["H", "2i", 0.2267, 0.7225, 0.0279], ["H", "2i", 0.2346, 0.4332, 0.0451], ["H", "2i", 0.229, 0.7451, 0.1867], ["H", "2i", 0.2901, 0.4308, 0.824], ["H", "2i", 0.318, 0.0259, 0.6736], ["H", "2i", 0.3294, 0.3334, 0.5994], ["H", "2i", 0.3388, 0.2884, 0.4493], ["H", "2i", 0.3738, 0.4667, 0.4536], ["H", "2i", 0.496, 0.2621, 0.7832], ["H", "2i", 0.4722, 0.322, 0.93], ["H", "2i", 0.4393, 0.9231, 0.8178], ["H", "2i", 0.4479, 0.1186, 0.3325], ["O", "2i", 0.2324, 0.9431, 0.0275], ["O", "2i", 0.3464, 0.1766, 0.9224], ["N", "2i", 0.025, 0.2143, 0.5769], ["S", "2i", 0.3691, 0.7307, 0.7616], ["S", "2i", 0.3715, 0.8065, 0.4684], ["Br", "2i", 0.0243, 0.5302, 0.2742]], "relaxed_in": "r²SCAN+rVV10", "starting_structure": "a measured one from the Crystallography Open Database"}, "values": {"electron_mass_mₑ": 3.8, "electron_masses_by_direction_mₑ": {"at 3° from b": 2.1, "at 3° from the normal to the bc plane": 5.1, "at 2° from the normal to the ab plane": 8.0}, "electron_density_of_states_mass_mₑ": 3.2, "effective_density_of_conduction_states_at_300_K_per_cm3": 1.4e+20, "conduction_bottom_at": "zone-boundary point k = (0.5, 0, 0.5)", "distance_to_the_next_conduction_band_eV": 0.28, "hole_mass_mₑ": 13, "hole_masses_by_direction_mₑ": {"at 8° from a": 7.7, "at 6° from c": 15, "at 7° from the normal to the ac plane": 31}, "hole_density_of_states_mass_mₑ": 12, "effective_density_of_valence_states_at_300_K_per_cm3": 1e+21, "valence_top_at": "near k = (0.46, 0.65, 0.29)", "distance_to_the_next_valence_band_eV": 0.01}, "ground_state": {"method": "r²SCAN+rVV10", "program": "dft", "energy_above_hull_meV_per_atom": 286, "magnetic_order": "none"}, "notes_on_the_results": {"notes": ["The valence band comes within 0.02 eV of its top at the zone-boundary point k = (0.5, 0, 0.5) too.", "The remaining notes are on the crystal's structure and ground state.", "Its volume ends 8% smaller than in the measured structure from which it began. The calculation leaves out thermal and zero-point expansion."], "on_the_method": {"known_error": "We have no test on crystals of molecules or on bands as narrow as its electrons' and holes', whose masses depend strongly on the functional, and whose real carriers often hop as small polarons."}}, "run_times": {"this_property": ["r²SCAN+rVV10 single point with band energies, 5 runs (66 atoms, 18 k-points): from 20 s (bands at 1 k-point) to 1.7 min (bands at 320 k-points) on 16 vCPUs (Intel Xeon), summing to 5.1 min.", "BoltzTraP2, band interpolation and Boltzmann transport (66 atoms, 6 bands, 308 irreducible k-points): 3 s on 4 vCPUs (AMD EPYC).", "Together these used 82 vCPU-minutes."]}}